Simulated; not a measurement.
{"material": "amorphous Si₄₆Se₅₄", "nominal_atomic_percent": {"Se": 54.0, "Si": 46.0}, "how_its_cells_were_made": "A learned potential (a NEP) cooled 6 melts of about 100 atoms (starting temperature 1200 K) at 0.7 K/ps, under 0.3 GPa, and another, PET-MAD, annealed them. VASP, in r²SCAN+rVV10 without spin, then relaxed each glass's atoms and volume at 0 K. The melts were cooled under a load, which was chosen to bring six trial glasses near their measured densities. So fast a quench leaves more disorder than a real glass has, and the composition may really crystallise or unmix.", "cell": "Number 6 of 6. One cell's values scatter about the glass's.", "atoms_in_the_cell": {"Se": 54, "Si": 46}, "structure": {"method": "A learned potential's quench, last relaxed in r²SCAN+rVV10 by our DFT code.", "cubic_cell_side_angstrom": 14.413, "positions_angstrom": {"Se": [[10.8, 8.26, 8.8], [2.74, 14.11, 5.82], [11.37, 13.61, 12.87], [12.49, 10.68, 5.59], [7.91, 0.36, 13.64], [1.17, 9.24, 7.05], [7.59, 4.75, 6.19], [5.24, 2.64, 11.51], [7.77, 8.63, 3.63], [13.21, 11.53, 1.91], [10.11, 12.58, 3.81], [4.83, 1.59, 0.88], [7.38, 0.45, 3.04], [8.42, 4.58, 12.21], [4.72, 2.96, 4.43], [10.13, 5.55, 3.66], [2.16, 10.09, 14.41], [13.26, 5.94, 2.03], [4.13, 11.24, 7.96], [6.9, 13.38, 9.66], [12.66, 7.14, 5.53], [5.78, 12.52, 4.92], [8.97, 9.78, 11.55], [0.24, 7.83, 13.03], [5.12, 10.43, 11.1], [2.51, 12.52, 2.57], [10.93, 4.85, 7.53], [13.81, 6.32, 9.12], [5.34, 12.26, 0.36], [8.48, 2.29, 8.97], [14.35, 0.2, 0.64], [1.8, 0.91, 12.35], [13.36, 2.8, 10.46], [13.81, 0.37, 4.11], [0.65, 9.23, 3.41], [7.62, 10.15, 8.0], [3.45, 6.54, 5.15], [13.17, 3.41, 5.41], [9.21, 11.35, 0.31], [10.02, 1.72, 5.73], [11.57, 6.29, 12.61], [7.77, 6.73, 9.13], [4.99, 5.58, 1.2], [2.03, 3.82, 2.8], [2.52, 4.19, 13.5], [3.96, 7.52, 8.66], [7.89, 3.73, 1.01], [11.29, 8.85, 2.29], [8.86, 6.85, 0.43], [11.3, 2.58, 0.1], [4.52, 9.36, 2.79], [3.95, 7.5, 12.36], [1.87, 3.58, 7.86], [3.19, 0.36, 9.34]], "Si": [[6.04, 11.3, 9.23], [9.42, 7.49, 2.56], [9.24, 3.44, 7.16], [9.71, 13.59, 0.08], [7.0, 10.69, 0.09], [7.12, 1.59, 0.97], [0.24, 3.94, 13.91], [6.79, 5.57, 10.95], [13.76, 5.73, 12.72], [1.7, 7.82, 0.38], [2.23, 4.19, 10.08], [3.33, 6.25, 14.18], [0.74, 7.2, 2.42], [14.21, 5.44, 5.41], [13.13, 2.45, 3.33], [6.84, 9.59, 12.37], [10.57, 4.6, 11.23], [14.34, 3.87, 1.84], [3.74, 10.97, 1.41], [8.74, 8.86, 9.5], [6.52, 9.02, 1.73], [3.97, 13.57, 3.97], [0.79, 5.53, 7.49], [5.05, 1.09, 3.11], [6.29, 2.23, 8.15], [10.68, 14.16, 2.18], [10.99, 2.1, 2.38], [2.33, 7.2, 7.08], [12.98, 13.75, 2.23], [14.01, 8.94, 5.4], [6.23, 7.33, 12.54], [3.09, 2.12, 10.85], [5.63, 4.01, 9.62], [9.2, 3.6, 2.87], [6.46, 2.76, 5.89], [10.11, 6.06, 9.37], [0.07, 4.81, 10.68], [8.19, 2.22, 4.47], [6.55, 7.1, 0.42], [5.32, 0.15, 8.51], [14.24, 2.13, 12.43], [4.07, 5.66, 10.09], [1.65, 5.76, 3.97], [4.58, 13.15, 6.8], [12.68, 0.91, 13.68], [11.66, 10.86, 3.44]]}}, "density": {"method": "The volume that VASP's r²SCAN+rVV10 gave after the learned potential's quench.", "known_error": "It was about 4% under the measured density in 32 chalcogenide glasses and films.", "g_per_cm3": 3.08}, "thermal_conductivity": {"method": "Calculated by the harmonic theory of Allen and Feldman, in r²SCAN+rVV10 without spin, by our plane-wave PAW DFT code. That relaxed the cell's atoms again at its volume, to 0.003 eV/Å, and found its force constants by perturbation theory, at 300 eV and Γ. They were interpolated to 4×4×4 wavevectors, with the long-ranged forces of the Born charges. A mode's diffusivity sums its couplings to the others by the heat flux, and we gave that sum's delta function a Gaussian's standard deviation of 0.57 meV, which is four spacings of the lower half of the modes. The modes have Bose–Einstein statistics, and the structure is frozen at every temperature. Anharmonicity, the long free paths of sound waves, any electrons' heat and a film's interfaces are left out.", "known_error": "It usually reads low, and it failed its check on changes. For about 35 chalcogenide glasses and films at room temperature, it gave a median of about 0.75 of the measured value, and 0.6 to 1.15 for eight in ten. Most bulk selenides read about 0.7, as did Ge₂Sb₂Te₅, the best-measured film, while one laboratory's films and two Te-rich glasses mostly read high. It followed the changes among bulk Ge–Ga–Se glasses, but among like tellurides it did worse than assuming none. Other temperatures are unchecked, and many such glasses soften or crystallise below 600 K.", "at_300_k_w_per_m_k": 0.181, "along_x_y_and_z_at_300_k_w_per_m_k": [0.162, 0.197, 0.185], "by_temperature_w_per_m_k": {"100 K": 0.143, "150 K": 0.161, "200 K": 0.171, "250 K": 0.177, "300 K": 0.181, "400 K": 0.186, "500 K": 0.188, "600 K": 0.189}}, "dielectric_response": {"method": "Perturbation theory in r²SCAN+rVV10 by our DFT code, on one shifted k-point, with the ions' part from the harmonic modes at Γ. One soft mode can dominate that part in a cell.", "known_error": "These weren't checked against measurements, and defect levels in a quenched cell's gap can inflate them. In 99 chalcogenide cells the electronic constant was a median 6% above that of a method in VASP, and the static one 9%.", "electronic_dielectric_constant": 6.04, "static_dielectric_constant": 8.02, "mean_born_charges_e": {"Se": -1.3, "Si": 1.52}}, "run_times": ["r²SCAN+rVV10 relaxation, perturbation theory with a field and Allen–Feldman sums in our DFT code (100 atoms): 713 s on 16 vCPUs (AMD EPYC)."]}